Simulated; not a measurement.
{"formula": "Ba2IrO5", "space_group": "Pnma", "property": "lattice thermal conductivity", "of": {"temperature_K": 600}, "method": {"name": "the phonons' Boltzmann equation with three-phonon, four-phonon and isotope scattering but none by spins, and wave-like tunnelling between branches, on forces from r²SCAN", "program": "The DFT code, phono3py 4.13 and FourPhonon 1.3, with our own scripts for the force constants", "known_error": "In our test of r²SCAN near 300 K on 7 crystals with such strongly damped phonons, it was typically a factor of 1.4 from the measured value, and mostly too low. None of those was a metal or a magnet, or held hydrogen."}, "notes": ["The crystal is taken as perfectly ordered, and any mixing of its elements on one kind of site, as in a solid solution, would usually lower the conductivity, and greatly if their masses differ widely.", "The conductivity is a mean over directions, for the perfect lattice as it is at 0 K, whether or not that survives to this temperature.", "The force constants were fitted to the forces in 46 randomly displaced supercells, with Born charges found by perturbation theory with PBEsol+U, on the crystal as relaxed in that, with a U of 2.5 eV on Ir.", "The forces are those of the antiferromagnetic state that was calculated, at 0 K. Heat that the spins carry is left out, and so is their scattering of phonons. That scattering would lower the lattice's part, above all where the spins are disordered. In our test at 300 K, MnF₂, MnO and MnTe, and NiO and Fe₂O₃ with a U, came out at 0.7 to 1.4 times their measured conductivities, but Cr₂O₃ at 3.4 times.", "The strongest bonds set the cubic forces' share, which says little of a loosely held atom.", "The carriers' medians are weighted by the heat that each mode carries, and that of the free path needn't be the product of the other two. These medians follow whichever modes still carry the heat, so more scattering can raise them.", "Branches are counted from the lowest at each wavevector.", "The phonons' mesh has 147 wavevectors, and a listed mode's share of the heat is that of all its equivalent wavevectors together. The modes nearest Γ also stand for the longer waves that the mesh misses, so their shares, and those of the lowest frequencies, depend on the mesh. The four-phonon rates are sampled at random, so the lifetime and share of a mode that is scattered mostly that way can be far off.", "Tunnelling between branches is in the conductivity, and is left out of the shares of the heat and of the medians.", "The grains' walls are taken to scatter every phonon. The values by axis within one grain have the bulk crystal's tunnelling.", "An element's sites are numbered in the order in which the structure lists them.", "The heat capacity and the diffusivity too are the vibrations' alone.", "Wavevectors q are in the reciprocal axes of the conventional cell.", "The values leave out spin–orbit coupling.", "The remaining notes are on the crystal's structure and ground state.", "With spin–orbit coupling a gap in r²SCAN is usually too narrow, so it needn't be nearer the real one than the gap without.", "The magnetic orders were compared without spin–orbit coupling, which is strong on Ir, and can change which is lowest.", "r²SCAN can choose the wrong magnetic order, or give one to a crystal that really has none."], "caution": "Some of these results are doubtful; see the notes after them.", "structure": {"cell": {"a": 7.348, "b": 5.684, "c": 11.553}, "sites": [["Ba", "4c", 0.0165, 0.25, 0.2128], ["Ba", "4c", 0.3358, 0.25, 0.9202], ["Ir", "4c", 0.3307, 0.25, 0.5637], ["O", "4a", 0, 0, 0], ["O", "4c", 0.2077, 0.25, 0.4127], ["O", "4c", 0.4752, 0.25, 0.6985], ["O", "8d", 0.1803, 0.0092, 0.6182]], "relaxed_in": "r²SCAN", "starting_structure": "a calculated one from the Alexandria database"}, "values": {"conductivity_W_per_m_K": 0.99, "conductivity_by_axis_W_per_m_K": {"a": 0.82, "b": 1.4, "c": 0.72}, "isotopically_pure_conductivity_W_per_m_K": 0.99, "conductivity_in_100_nm_grains_W_per_m_K": 0.92, "conductivity_by_axis_within_one_100_nm_grain_W_per_m_K": {"a": 0.76, "b": 1.3, "c": 0.68}, "frequency_below_which_heat_is_carried_in_100_nm_grains_cm-1": {"50%": 47, "90%": 241}, "percent_of_heat_by_the_lowest_three_branches_in_100_nm_grains": 46, "lattice_thermal_diffusivity_mm2_per_s": 0.38, "isochoric_heat_capacity_MJ_per_m3_K": 2.59, "heat_carriers": {"median_free_path_nm": 6.2, "median_speed_km_per_s": 2.2, "median_lifetime_ps": 2.6, "percent_of_heat_capacity_that_carries_half_the_heat": 0.65}, "frequency_below_which_heat_is_carried_cm-1": {"50%": 45, "90%": 214}, "percent_of_heat_by_frequency_cm-1": {"0 to 50": 58, "50 to 100": 24, "100 to 150": 5, "150 to 200": 2, "200 to 250": 2, "250 to 300": 1, "300 to 350": 2, "over 350": 5}, "percent_of_heat_by_branch": {"1": 23, "2": 22, "3": 5, "4": 11, "5": 3, "6": 3, "7 to 96": 33}, "modes_that_carry_the_most_heat": [{"branch": 4, "at": "q = (0, 1/7, 0)", "equivalent_wavevectors": 2, "frequency_cm-1": 40, "speed_km_per_s": 4.4, "lifetime_ps": 6.5, "percent_of_heat": 4.9}, {"branch": 1, "at": "q = (0, 1/7, 0)", "equivalent_wavevectors": 2, "frequency_cm-1": 20, "speed_km_per_s": 2.4, "lifetime_ps": 15, "percent_of_heat": 3.4}, {"branch": 4, "at": "q = (1/7, 1/7, 0)", "equivalent_wavevectors": 4, "frequency_cm-1": 47, "speed_km_per_s": 3.9, "lifetime_ps": 3.4, "percent_of_heat": 3.1}, {"branch": 1, "at": "q = (1/7, 1/7, 0)", "equivalent_wavevectors": 4, "frequency_cm-1": 26, "speed_km_per_s": 2.5, "lifetime_ps": 7.6, "percent_of_heat": 2.9}, {"branch": 2, "at": "q = (1/7, 1/7, 1/3)", "equivalent_wavevectors": 8, "frequency_cm-1": 35, "speed_km_per_s": 2.2, "lifetime_ps": 4.8, "percent_of_heat": 2.8}, {"branch": 2, "at": "q = (1/7, 0, 0)", "equivalent_wavevectors": 2, "frequency_cm-1": 16, "speed_km_per_s": 2.4, "lifetime_ps": 18, "percent_of_heat": 2.6}, {"branch": 1, "at": "q = (1/7, 0, 0)", "equivalent_wavevectors": 2, "frequency_cm-1": 15, "speed_km_per_s": 2.3, "lifetime_ps": 18, "percent_of_heat": 2.5}, {"branch": 3, "at": "q = (1/7, 0, 0)", "equivalent_wavevectors": 2, "frequency_cm-1": 28, "speed_km_per_s": 4.1, "lifetime_ps": 5.6, "percent_of_heat": 2.5}], "heat_capacity_weighted_anharmonic_linewidth_percent_of_frequency": 7.0, "that_linewidth_without_four_phonon_scattering_percent": 4.6, "cubic_forces_at_classical_thermal_displacements_percent_of_harmonic": 25, "four_phonon_percent_of_heat_carrying_phonons_scattering": 19, "tunnelling_percent_of_conductivity": 42}, "ground_state": {"method": "r²SCAN", "program": "dft", "energy_above_hull_meV_per_atom": 0, "magnetic_order": "antiferromagnetic"}, "notes_on_the_results": {"notes": ["The conductivity would be 17% higher without four-phonon scattering, and unchanged in the relaxation-time approximation.", "Our own correction for the longest sound waves, which phono3py's mesh samples poorly, gives 10% of the conductivity.", "Tunnelling isn't calculated again for the mean values without four-phonon scattering, with one isotope of each element and in grains, but is held at 0.41 W/(m K).", "By the fitted force constants, the lowest optical mode at Γ is 38 cm⁻¹, with 57% of its kinetic energy on Ba (47% on Ba2 and 10% on Ba1), 24% on O (12% on O4) and 19% on Ir; and the lowest mode of the waves that double the cell, at q = (0, 0, 1/2), is 33 cm⁻¹, moving the atoms mostly along a, with 58% of its kinetic energy on Ba (35% on Ba2 and 23% on Ba1), 31% on Ir and 12% on O. Under 40 cm⁻¹ the fit can be off by tens of cm⁻¹, and can hide a weak instability.", "At 600 K its phonons are strongly damped. Heat then also shifts their frequencies, which is left out, and can change the value by a third or more.", "A separate calculation of its harmonic spectrum, by frozen waves, found no imaginary mode at its own wavevectors.", "The remaining notes are on the crystal's structure and ground state.", "The ground state's band edges weren't searched for again with spin–orbit coupling, so its gap with that may be too wide.", "Without a U, the gap in r²SCAN of a compound with moments on an open d shell can be several times too narrow."]}, "run_times": {"this_property": ["Drawing of randomly displaced supercells: 2 s on 4 vCPUs (AMD EPYC).", "r²SCAN single point, 50 runs (spin-polarised): from 32 s (96 atoms, 6 k-points) to 3.1 min (160 atoms, 8 k-points) on 16 vCPUs (AMD EPYC), summing to 71 min.", "PBEsol+U single point (32 atoms, 24 k-points, spin-polarised): 39 s on 4 vCPUs (AMD EPYC).", "PBEsol+U single point, 2 runs (32 atoms, spin-polarised): 39 s (80 k-points) and 40 s (96 k-points) on 16 vCPUs (AMD EPYC).", "PBEsol+U relaxation (32 atoms, 48 k-points, spin-polarised, 6 steps): 47 s on 16 vCPUs (AMD EPYC).", "PBEsol+U single point with band energies, 3 runs (32 atoms, 80 k-points, spin-polarised): from 53 s (bands at 7 k-points) to 98 s (bands at 87 k-points) on 16 vCPUs (AMD EPYC), summing to 3.6 min.", "PBEsol+U DFPT permittivity and Born charges with their ground state (32 atoms, 80 k-points, 320-point k-mesh for the field's response in a reduced basis, spin-polarised): 15 min on 32 vCPUs (AMD EPYC).", "phono3py and FourPhonon, phonon Boltzmann transport with three-phonon scattering and randomly sampled four-phonon processes, after a fit of force constants to given forces (32 atoms, 147 three-phonon q-points): 6.0 min on 16 vCPUs (AMD EPYC).", "Together these used 30 vCPU-hours."]}}